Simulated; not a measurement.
{"formula": "Hf4C2BiS", "space_group": "P-6m2", "property": "electric field gradients and quadrupole couplings", "method": {"name": "r²SCAN", "program": "dft", "known_error": "In our tests on 74 crystals, 83 quadrupole couplings of various elements lay typically 10% from the measured ones, and within 25% four times in five, though small ones can be far off."}, "notes": ["The gradients are for atoms at rest. Vzz is the tensor's principal value of largest size. A coupling is the size of eQVzz/h, for the isotope's tabulated quadrupole moment Q (Stone, IAEA, INDC(NDS)-0833, 2021, and for Bi arXiv:2503.19488). A site's number counts its element's sites in the structure's order. The gradients are calculated with harder PAW data than usual, which can change the gradients at elements other than Bi by about a tenth.", "Spin–orbit coupling is left out, which can move the gradients at and beside Hf and Bi. In our tests it moved some heavy elements' by next to nothing, and Bi's in Bi₂Se₃ by over half."], "caution": "Some of these results are doubtful; see the notes after them.", "structure": {"cell": {"a": 3.405, "c": 13.13}, "sites": [["Hf", "2g", 0, 0, 0.3626], ["Hf", "2h", "1/3", "2/3", 0.1823], ["C", "2i", "2/3", "1/3", 0.2722], ["Bi", "1a", 0, 0, 0], ["S", "1d", "1/3", "2/3", 0.5]], "relaxed_in": "r²SCAN", "starting_structure": "a calculated one from the Open Quantum Materials Database"}, "values": {"sites": {"Hf1": {"Vzz_1e21_V_per_m2": 3.81, "asymmetry": 0.0, "isotope": "177Hf", "quadrupole_coupling_size_MHz": 310, "highest_NQR_line_MHz": 66.5}, "Hf2": {"Vzz_1e21_V_per_m2": 9.17, "asymmetry": 0.0, "isotope": "177Hf", "quadrupole_coupling_size_MHz": 747, "highest_NQR_line_MHz": 160}, "C": {"Vzz_1e21_V_per_m2": 0.27, "asymmetry": 0.0}, "Bi": {"Vzz_1e21_V_per_m2": -41.7, "asymmetry": 0.0, "Vzz_axis": "along c", "isotope": "209Bi", "quadrupole_coupling_size_MHz": 426, "highest_NQR_line_MHz": 71.0}, "S": {"Vzz_1e21_V_per_m2": 2.6, "asymmetry": 0.0, "isotope": "33S", "quadrupole_coupling_size_MHz": 4.37, "highest_NQR_line_MHz": 2.18}}}, "ground_state": {"method": "r²SCAN", "program": "dft", "energy_above_hull_meV_per_atom": 17, "magnetic_order": "none"}, "notes_on_the_results": {"notes": ["By Löwdin's projections, Bi's p orbital along the axis of Vzz holds 1.31 electrons, and the two across it 1.09 each on average. These counts move charge from anions to cations, so they compare only between sites with like neighbours, and to about 0.03 electron. In our tests such counts followed large changes of a gradient, but not always those of about 10%.", "At Hf1, Hf2, C and S, a coarser mesh of k-points may change the gradient by up to a quarter, or by 0.04 × 10²¹ V/m² where it is small."]}, "run_times": {"this_property": ["r²SCAN single point with electric field gradients (8 atoms, 4,032 k-points, 800 eV cutoff): 50 s on 16 vCPUs (AMD EPYC).", "r²SCAN single point with electric field gradients (8 atoms, 1,805 k-points, 800 eV cutoff): 94 s on 4 vCPUs (AMD EPYC).", "r²SCAN single point (8 atoms, 900 k-points): 33 s on 4 vCPUs (AMD EPYC).", "Together these used 22 vCPU-minutes."]}}